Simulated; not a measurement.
{"material": "amorphous Ho₀.₈Sn₀.₂O₁.₆ on 4H-SiC", "family": "amorphous insulators on GaN and silicon carbide", "design": {"channel": "4H-SiC", "host": "Ho", "guest": "Sn", "share": 0.2, "nitrogen": 0}, "what": "one periodic stack of amorphous Ho₀.₈Sn₀.₂O₁.₆ and 4H-SiC(0001), with two interfaces", "formula": "Ho28Sn7C120H24O68Si120", "method": "Quenched from the melt with the learned potential PET-MAD, and partly relaxed in r²SCAN (our DFT code) with the channel's inner planes held. The barriers use this stack's line-up, HSE06 edges for the channel, and dielectric-dependent PBE0 edges for the vibrating glass. The channel is two mirrored halves, whose backs are capped with hydrogen and face each other across a gap.", "check_against_measurements": {"summary": "Barriers for holes were compared with 18 photoemission values from three groups, mostly of simple oxides on GaN. A change of insulator within one group's values was 0.63 eV off, against 1.03 eV for predicting no change, but among the metal oxides alone it was hardly better than predicting no change. Barriers for electrons failed the same check (1.6 eV off, no better than no change), and oxynitrides, the interface's own dipole and the other properties are unchecked.", "properties": {"barrier for holes": {"bar": "missed, with an error in a change of 0.63 eV, where 0.5 was allowed and predicting no change gives 1.03", "least_change_taken_as_resolved": "0.65 eV"}}, "failed": {"barrier for electrons": "an error in a change of 1.63 eV, against a bar of 0.50 and 1.60 for predicting no change"}}, "known_limit": "Against 12 measured cases on GaN and SiC, ten of this method's conduction edges were within about 0.8 eV, as often high as low. MgO's was about 3 eV too low, and that of an oxide of Al and Ti 1.5 eV too high. So a change in the barrier for electrons between insulators was no better than predicting none. Where our DFT code holds a lanthanide's 4f shell in the core, it uses pslibrary's PAW files with an added f projector. That projector was set by agreement with VASP, so a repeat in VASP isn't wholly independent.", "caveats": ["The learned potential treated Ho as Y. DFT has Ho with its 4f shell in the core, so the edges leave out any 4f levels.", "By our own rule, a cell is partly crystallised if its cations' strongest Bragg peak is over half a perfect crystal's. Glassy ones have 0.15 to 0.4 of it, and some lie between.", "The hybrid's gaps of these glasses can miss those of real films by about 2 eV either way. Silica's is 9.9 eV against a measured 8.9 (Afanas'ev and Stesmans, 2000), and MgO's barriers on GaN are 2.3 eV for holes and 0.1 for electrons, against a measured 1.2 and 2.8 (Supardan and colleagues, 2019)."], "quench_ps": 13.8, "partly_crystallised": false, "strongest_bragg_peak_of_the_cations": 0.294, "barriers_ev": {"electrons": null, "holes": null}, "r2scan_gap_at_one_k_point_ev": 0.07, "largest_force_left_ev_angstrom": 0.038, "structure_from_learned_potential": {"lattice_angstrom": [[9.228, 5.328, 0.0], [-9.228, 5.328, 0.0], [0.0, 0.0, 44.879]], "sites_fractional": [["Si", 1.0, 0.5044, 0.6105], ["Si", 0.17, 0.8365, 0.6112], ["Si", 0.0031, 0.0028, 0.6107], ["Si", 0.166, 0.3361, 0.6112], ["Si", 0.3337, 0.6641, 0.612], ["Si", 0.3356, 0.1706, 0.6119], ["Si", 0.5043, 0.5025, 0.6113], ["Si", 0.6709, 0.8352, 0.6126], ["Si", 0.5004, 0.9992, 0.6123], ["Si", 0.67, 0.3413, 0.6109], ["Si", 0.8402, 0.6709, 0.6099], ["Si", 0.8356, 0.1705, 0.6119], ["C", 0.1701, 0.6698, 0.5968], ["C", 0.337, 0.0039, 0.597], ["C", 0.1685, 0.1695, 0.5968], ["C", 0.3352, 0.4999, 0.5966], ["C", 0.5025, 0.8334, 0.5976], ["C", 0.5006, 0.335, 0.5965], ["C", 0.6697, 0.6702, 0.5967], ["C", 0.8351, 0.0026, 0.5975], ["C", 0.6679, 0.1688, 0.5977], ["C", 0.8348, 0.503, 0.5951], ["C", 0.0051, 0.8387, 0.5958], ["C", 0.9997, 0.3349, 0.5964], ["Si", 0.1675, 0.6674, 0.5551], ["Si", 0.3341, 0.0008, 0.5552], ["Si", 0.1671, 0.1671, 0.555], ["Si", 0.3336, 0.4999, 0.5551], ["Si", 0.5003, 0.8331, 0.5555], ["Si", 0.4997, 0.3334, 0.5549], ["Si", 0.6668, 0.6674, 0.5551], ["Si", 0.8333, 0.0003, 0.5552], ["Si", 0.6668, 0.167, 0.5555], ["Si", 0.8334, 0.5003, 0.5543], ["Si", 0.0011, 0.8344, 0.5546], ["Si", 0.9996, 0.3333, 0.5549], ["C", 0.1667, 0.5, 0.5406], ["C", 0.3333, 0.8333, 0.5406], ["C", 0.1667, 1.0, 0.5406], ["C", 0.3333, 0.3333, 0.5406], ["C", 0.5, 0.6667, 0.5406], ["C", 0.5, 0.1667, 0.5406], ["C", 0.6667, 0.5, 0.5406], ["C", 0.8333, 0.8333, 0.5406], ["C", 0.6667, 1.0, 0.5406], ["C", 0.8333, 0.3333, 0.5406], ["C", 0.0, 0.6667, 0.5406], ["C", 0.0, 0.1667, 0.5406], ["Si", 0.1667, 0.5, 0.4984], ["Si", 0.3333, 0.8333, 0.4984], ["Si", 0.1667, 1.0, 0.4984], ["Si", 0.3333, 0.3333, 0.4984], ["Si", 0.5, 0.6667, 0.4984], ["Si", 0.5, 0.1667, 0.4984], ["Si", 0.6667, 0.5, 0.4984], ["Si", 0.8333, 0.8333, 0.4984], ["Si", 0.6667, 1.0, 0.4984], ["Si", 0.8333, 0.3333, 0.4984], ["Si", 0.0, 0.6667, 0.4984], ["Si", 0.0, 0.1667, 0.4984], ["C", 0.1667, 0.6667, 0.4844], ["C", 0.3333, 0.0, 0.4844], ["C", 0.1667, 0.1667, 0.4844], ["C", 0.3333, 0.5, 0.4844], ["C", 0.5, 0.8333, 0.4844], ["C", 0.5, 0.3333, 0.4844], ["C", 0.6667, 0.6667, 0.4844], ["C", 0.8333, 0.0, 0.4844], ["C", 0.6667, 0.1667, 0.4844], ["C", 0.8333, 0.5, 0.4844], ["C", 0.0, 0.8333, 0.4844], ["C", 0.0, 0.3333, 0.4844], ["Si", 0.1667, 0.6667, 0.4423], ["Si", 0.3333, 0.0, 0.4423], ["Si", 0.1667, 0.1667, 0.4423], ["Si", 0.3333, 0.5, 0.4423], ["Si", 0.5, 0.8333, 0.4423], ["Si", 0.5, 0.3333, 0.4423], ["Si", 0.6667, 0.6667, 0.4423], ["Si", 0.8333, 0.0, 0.4423], ["Si", 0.6667, 0.1667, 0.4423], ["Si", 0.8333, 0.5, 0.4423], ["Si", 0.0, 0.8333, 0.4423], ["Si", 0.0, 0.3333, 0.4423], ["C", 1.0, 0.5, 0.4284], ["C", 0.1667, 0.8333, 0.4284], ["C", 0.0, 0.0, 0.4284], ["C", 0.1667, 0.3333, 0.4284], ["C", 0.3333, 0.6667, 0.4284], ["C", 0.3333, 0.1667, 0.4284], ["C", 0.5, 0.5, 0.4284], ["C", 0.6667, 0.8333, 0.4284], ["C", 0.5, 1.0, 0.4284], ["C", 0.6667, 0.3333, 0.4284], ["C", 0.8333, 0.6667, 0.4284], ["C", 0.8333, 0.1667, 0.4284], ["Si", 1.0, 0.5, 0.3862], ["Si", 0.1667, 0.8333, 0.3862], ["Si", 0.0, 0.0, 0.3862], ["Si", 0.1667, 0.3333, 0.3862], ["Si", 0.3333, 0.6667, 0.3862], ["Si", 0.3333, 0.1667, 0.3862], ["Si", 0.5, 0.5, 0.3862], ["Si", 0.6667, 0.8333, 0.3862], ["Si", 0.5, 1.0, 0.3862], ["Si", 0.6667, 0.3333, 0.3862], ["Si", 0.8333, 0.6667, 0.3862], ["Si", 0.8333, 0.1667, 0.3862], ["C", 0.1667, 0.6667, 0.3722], ["C", 0.3333, 0.0, 0.3722], ["C", 0.1667, 0.1667, 0.3722], ["C", 0.3333, 0.5, 0.3722], ["C", 0.5, 0.8333, 0.3722], ["C", 0.5, 0.3333, 0.3722], ["C", 0.6667, 0.6667, 0.3722], ["C", 0.8333, 0.0, 0.3722], ["C", 0.6667, 0.1667, 0.3722], ["C", 0.8333, 0.5, 0.3722], ["C", 0.0, 0.8333, 0.3722], ["C", 0.0, 0.3333, 0.3722], ["H", 0.1667, 0.6667, 0.3483], ["H", 0.3333, 0.0, 0.3483], ["H", 0.1667, 0.1667, 0.3483], ["H", 0.3333, 0.5, 0.3483], ["H", 0.5, 0.8333, 0.3483], ["H", 0.5, 0.3333, 0.3483], ["H", 0.6667, 0.6667, 0.3483], ["H", 0.8333, 0.0, 0.3483], ["H", 0.6667, 0.1667, 0.3483], ["H", 0.8333, 0.5, 0.3483], ["H", 0.0, 0.8333, 0.3483], ["H", 0.0, 0.3333, 0.3483], ["Si", 0.9972, 0.5043, 0.9998], ["Si", 0.1627, 0.8373, 0.9989], ["Si", 0.995, 0.0018, 0.0003], ["Si", 0.1662, 0.3348, 0.9991], ["Si", 0.3337, 0.6674, 0.9971], ["Si", 0.334, 0.1711, 0.9992], ["Si", 0.5006, 0.4981, 0.9992], ["Si", 0.6652, 0.8336, 0.9981], ["Si", 0.4996, 0.0006, 0.9983], ["Si", 0.6673, 0.3354, 0.0007], ["Si", 0.832, 0.668, 0.0001], ["Si", 0.8334, 0.1693, 0.0001], ["C", 0.167, 0.6701, 0.0128], ["C", 0.3327, 0.0017, 0.0132], ["C", 0.1658, 0.1686, 0.0142], ["C", 0.3334, 0.5014, 0.0132], ["C", 0.4986, 0.8334, 0.0132], ["C", 0.4996, 0.3339, 0.015], ["C", 0.6655, 0.6681, 0.0138], ["C", 0.8286, 0.0007, 0.0144], ["C", 0.6656, 0.1662, 0.0142], ["C", 0.8334, 0.503, 0.0151], ["C", 0.998, 0.8353, 0.0145], ["C", 0.9998, 0.3371, 0.0139], ["Si", 0.1672, 0.6675, 0.0551], ["Si", 0.3333, 0.0002, 0.0553], ["Si", 0.1669, 0.1673, 0.0557], ["Si", 0.3334, 0.5005, 0.0552], ["Si", 0.4997, 0.8332, 0.0551], ["Si", 0.4996, 0.3334, 0.056], ["Si", 0.6663, 0.6671, 0.0555], ["Si", 0.8319, 0.9997, 0.0558], ["Si", 0.6661, 0.1659, 0.0557], ["Si", 0.8336, 0.5007, 0.0562], ["Si", 0.9999, 0.8336, 0.0559], ["Si", 0.0001, 0.3341, 0.0557], ["C", 0.1667, 0.5, 0.07], ["C", 0.3333, 0.8333, 0.07], ["C", 0.1667, 1.0, 0.07], ["C", 0.3333, 0.3333, 0.07], ["C", 0.5, 0.6667, 0.07], ["C", 0.5, 0.1667, 0.07], ["C", 0.6667, 0.5, 0.07], ["C", 0.8333, 0.8333, 0.07], ["C", 0.6667, 1.0, 0.07], ["C", 0.8333, 0.3333, 0.07], ["C", 0.0, 0.6667, 0.07], ["C", 0.0, 0.1667, 0.07], ["Si", 0.1667, 0.5, 0.1122], ["Si", 0.3333, 0.8333, 0.1122], ["Si", 0.1667, 1.0, 0.1122], ["Si", 0.3333, 0.3333, 0.1122], ["Si", 0.5, 0.6667, 0.1122], ["Si", 0.5, 0.1667, 0.1122], ["Si", 0.6667, 0.5, 0.1122], ["Si", 0.8333, 0.8333, 0.1122], ["Si", 0.6667, 1.0, 0.1122], ["Si", 0.8333, 0.3333, 0.1122], ["Si", 0.0, 0.6667, 0.1122], ["Si", 0.0, 0.1667, 0.1122], ["C", 0.1667, 0.6667, 0.1263], ["C", 0.3333, 0.0, 0.1263], ["C", 0.1667, 0.1667, 0.1263], ["C", 0.3333, 0.5, 0.1263], ["C", 0.5, 0.8333, 0.1263], ["C", 0.5, 0.3333, 0.1263], ["C", 0.6667, 0.6667, 0.1263], ["C", 0.8333, 0.0, 0.1263], ["C", 0.6667, 0.1667, 0.1263], ["C", 0.8333, 0.5, 0.1263], ["C", 0.0, 0.8333, 0.1263], ["C", 0.0, 0.3333, 0.1263], ["Si", 0.1667, 0.6667, 0.1683], ["Si", 0.3333, 0.0, 0.1683], ["Si", 0.1667, 0.1667, 0.1683], ["Si", 0.3333, 0.5, 0.1683], ["Si", 0.5, 0.8333, 0.1683], ["Si", 0.5, 0.3333, 0.1683], ["Si", 0.6667, 0.6667, 0.1683], ["Si", 0.8333, 0.0, 0.1683], ["Si", 0.6667, 0.1667, 0.1683], ["Si", 0.8333, 0.5, 0.1683], ["Si", 0.0, 0.8333, 0.1683], ["Si", 0.0, 0.3333, 0.1683], ["C", 1.0, 0.5, 0.1822], ["C", 0.1667, 0.8333, 0.1822], ["C", 0.0, 0.0, 0.1822], ["C", 0.1667, 0.3333, 0.1822], ["C", 0.3333, 0.6667, 0.1822], ["C", 0.3333, 0.1667, 0.1822], ["C", 0.5, 0.5, 0.1822], ["C", 0.6667, 0.8333, 0.1822], ["C", 0.5, 1.0, 0.1822], ["C", 0.6667, 0.3333, 0.1822], ["C", 0.8333, 0.6667, 0.1822], ["C", 0.8333, 0.1667, 0.1822], ["Si", 1.0, 0.5, 0.2244], ["Si", 0.1667, 0.8333, 0.2244], ["Si", 0.0, 0.0, 0.2244], ["Si", 0.1667, 0.3333, 0.2244], ["Si", 0.3333, 0.6667, 0.2244], ["Si", 0.3333, 0.1667, 0.2244], ["Si", 0.5, 0.5, 0.2244], ["Si", 0.6667, 0.8333, 0.2244], ["Si", 0.5, 1.0, 0.2244], ["Si", 0.6667, 0.3333, 0.2244], ["Si", 0.8333, 0.6667, 0.2244], ["Si", 0.8333, 0.1667, 0.2244], ["C", 0.1667, 0.6667, 0.2385], ["C", 0.3333, 0.0, 0.2385], ["C", 0.1667, 0.1667, 0.2385], ["C", 0.3333, 0.5, 0.2385], ["C", 0.5, 0.8333, 0.2385], ["C", 0.5, 0.3333, 0.2385], ["C", 0.6667, 0.6667, 0.2385], ["C", 0.8333, 0.0, 0.2385], ["C", 0.6667, 0.1667, 0.2385], ["C", 0.8333, 0.5, 0.2385], ["C", 0.0, 0.8333, 0.2385], ["C", 0.0, 0.3333, 0.2385], ["H", 0.1667, 0.6667, 0.2623], ["H", 0.3333, 0.0, 0.2623], ["H", 0.1667, 0.1667, 0.2623], ["H", 0.3333, 0.5, 0.2623], ["H", 0.5, 0.8333, 0.2623], ["H", 0.5, 0.3333, 0.2623], ["H", 0.6667, 0.6667, 0.2623], ["H", 0.8333, 0.0, 0.2623], ["H", 0.6667, 0.1667, 0.2623], ["H", 0.8333, 0.5, 0.2623], ["H", 0.0, 0.8333, 0.2623], ["H", 0.0, 0.3333, 0.2623], ["O", 0.0111, 0.4385, 0.7577], ["Sn", 0.5927, 0.0247, 0.739], ["Ho", 0.5331, 0.2865, 0.9295], ["O", 0.3357, 0.1781, 0.9634], ["Ho", 0.5256, 0.5384, 0.7453], ["Ho", 0.333, 0.1017, 0.863], ["O", 0.9834, 0.0044, 0.9653], ["Ho", 0.2095, 0.6603, 0.744], ["O", 0.1524, 0.8407, 0.9626], ["O", 0.7469, 0.0251, 0.8756], ["O", 0.8567, 0.6312, 0.8532], ["Ho", 0.7132, 0.627, 0.6802], ["O", 0.1057, 0.6696, 0.9081], ["O", 0.8404, 0.1767, 0.9637], ["O", 0.7678, 0.2356, 0.8208], ["O", 0.8371, 0.1697, 0.6491], ["O", 0.3418, 0.8885, 0.8563], ["O", 0.6618, 0.7187, 0.8836], ["O", 0.592, 0.5356, 0.8269], ["O", 0.6694, 0.3524, 0.6464], ["Ho", 0.341, 0.8956, 0.8036], ["O", 0.1567, 0.3348, 0.963], ["O", 0.0048, 0.6627, 0.7274], ["Sn", 0.6439, 0.5215, 0.8718], ["O", 0.8184, 0.3284, 0.708], ["O", 0.4594, 0.355, 0.7782], ["O", 0.6774, 0.0095, 0.6967], ["Sn", 0.0042, 0.3495, 0.938], ["O", 0.222, 0.8854, 0.7608], ["Ho", 0.6798, 0.0171, 0.9291], ["O", 0.8551, 0.6808, 0.6448], ["O", 0.3381, 0.6701, 0.961], ["Ho", 0.1185, 0.093, 0.8109], ["O", 0.4584, 0.4315, 0.8998], ["O", 0.8279, 0.6667, 0.9643], ["O", 0.9958, 0.5062, 0.6455], ["O", 0.5333, 0.8672, 0.8141], ["O", 0.3288, 0.5414, 0.7679], ["Ho", 0.7485, 0.0304, 0.8045], ["Sn", 0.8434, 0.4699, 0.7402], ["Sn", 0.8585, 0.0166, 0.679], ["O", 0.3434, 0.0998, 0.8121], ["O", 0.7501, 0.4969, 0.909], ["Sn", 0.9314, 0.6513, 0.9297], ["O", 0.7771, 0.7283, 0.7632], ["O", 0.3337, 0.0549, 0.9106], ["O", 0.5304, 0.0966, 0.7755], ["O", 0.1269, 0.6703, 0.8126], ["O", 0.6607, 0.8317, 0.9618], ["O", 0.486, 0.8181, 0.9104], ["Ho", 0.0101, 0.3825, 0.68], ["O", 0.176, 0.8488, 0.6469], ["O", 0.3288, 0.173, 0.6484], ["Ho", 0.313, 0.843, 0.9301], ["O", 0.1042, 0.9375, 0.8502], ["O", 0.5191, 0.6251, 0.7001], ["Ho", 0.1916, 0.3662, 0.8758], ["O", 0.432, 0.8244, 0.7289], ["Ho", 0.9829, 0.8536, 0.7402], ["Ho", 0.3519, 0.1406, 0.751], ["O", 0.6606, 0.1893, 0.9119], ["Ho", 0.0962, 0.7221, 0.8591], ["Sn", 0.1778, 0.998, 0.6744], ["Ho", 0.5056, 0.8022, 0.8612], ["Ho", 0.9908, 0.4272, 0.8079], ["O", 0.7962, 0.4734, 0.7849], ["Ho", 0.9004, 0.9216, 0.8735], ["O", 0.5033, 0.4921, 0.9636], ["O", 0.5137, 0.5052, 0.6472], ["Ho", 0.4825, 0.7986, 0.6812], ["O", 0.0121, 0.1869, 0.7013], ["O", 0.0123, 0.4004, 0.8589], ["O", 0.8768, 0.9284, 0.8209], ["O", 0.0064, 0.0094, 0.6475], ["O", 0.2627, 0.2682, 0.843], ["O", 0.3344, 0.3238, 0.7236], ["O", 0.2006, 0.5008, 0.7077], ["Ho", 0.3336, 0.4207, 0.6809], ["O", 0.0771, 0.138, 0.8947], ["Ho", 0.1246, 0.3016, 0.7462], ["Ho", 0.589, 0.2914, 0.8071], ["O", 0.99, 0.5073, 0.9631], ["Ho", 0.3599, 0.4629, 0.8118], ["Ho", 0.1389, 0.0488, 0.9322], ["O", 0.5002, 0.9967, 0.9621], ["Ho", 0.8045, 0.6814, 0.808], ["O", 0.6737, 0.3387, 0.9657], ["O", 0.7719, 0.0565, 0.7579], ["O", 0.5016, 0.9926, 0.6484], ["O", 0.0964, 0.2898, 0.7985], ["O", 0.6834, 0.8433, 0.6496], ["O", 0.1171, 0.0834, 0.7608], ["Ho", 0.6342, 0.19, 0.6777], ["O", 0.5858, 0.3029, 0.8585], ["O", 0.4957, 0.1204, 0.7164], ["O", 0.1592, 0.3396, 0.647], ["O", 0.3384, 0.6543, 0.6477], ["Ho", 0.7784, 0.2546, 0.8705], ["O", 0.973, 0.8377, 0.9104], ["Ho", 0.5221, 0.6429, 0.93], ["O", 0.6836, 0.4925, 0.7205], ["O", 0.8634, 0.8532, 0.6998], ["O", 0.3434, 0.5727, 0.8521]]}, "structure_after_r2scan": {"lattice_angstrom": [[9.228, 5.328, 0.0], [-9.228, 5.328, 0.0], [0.0, 0.0, 44.879]], "sites_fractional": [["Si", 0.0016, 0.5031, 0.612], ["Si", 0.1704, 0.8348, 0.6111], ["Si", 0.0034, 0.0007, 0.6108], ["Si", 0.1687, 0.3356, 0.6112], ["Si", 0.3353, 0.6665, 0.6124], ["Si", 0.3349, 0.1687, 0.6127], ["Si", 0.5037, 0.5015, 0.6112], ["Si", 0.6718, 0.8349, 0.6119], ["Si", 0.5021, 0.0001, 0.6129], ["Si", 0.6698, 0.3394, 0.613], ["Si", 0.8415, 0.6715, 0.6101], ["Si", 0.8364, 0.1682, 0.6126], ["C", 0.168, 0.6664, 0.5969], ["C", 0.3357, 0.0017, 0.5972], ["C", 0.1678, 0.1668, 0.5968], ["C", 0.3347, 0.4993, 0.5966], ["C", 0.5019, 0.8324, 0.5974], ["C", 0.4999, 0.332, 0.5971], ["C", 0.6682, 0.6672, 0.5965], ["C", 0.8354, 0.0009, 0.5973], ["C", 0.6683, 0.1682, 0.5983], ["C", 0.8332, 0.4994, 0.5962], ["C", 0.0041, 0.8362, 0.5956], ["C", 0.9997, 0.3324, 0.5969], ["Si", 0.1674, 0.667, 0.5551], ["Si", 0.3346, 0.0012, 0.5552], ["Si", 0.1676, 0.1672, 0.555], ["Si", 0.3341, 0.5005, 0.5549], ["Si", 0.5008, 0.8337, 0.5553], ["Si", 0.5003, 0.3332, 0.5552], ["Si", 0.6673, 0.6673, 0.5548], ["Si", 0.8341, 0.0007, 0.5551], ["Si", 0.6676, 0.1678, 0.5557], ["Si", 0.8337, 0.5, 0.5548], ["Si", 0.0015, 0.8345, 0.5544], ["Si", 0.0001, 0.3336, 0.5551], ["C", 0.1667, 0.5, 0.5406], ["C", 0.3333, 0.8333, 0.5406], ["C", 0.1667, 1.0, 0.5406], ["C", 0.3333, 0.3333, 0.5406], ["C", 0.5, 0.6667, 0.5406], ["C", 0.5, 0.1667, 0.5406], ["C", 0.6667, 0.5, 0.5406], ["C", 0.8333, 0.8333, 0.5406], ["C", 0.6667, 1.0, 0.5406], ["C", 0.8333, 0.3333, 0.5406], ["C", 0.0, 0.6667, 0.5406], ["C", 0.0, 0.1667, 0.5406], ["Si", 0.1667, 0.5, 0.4984], ["Si", 0.3333, 0.8333, 0.4984], ["Si", 0.1667, 1.0, 0.4984], ["Si", 0.3333, 0.3333, 0.4984], ["Si", 0.5, 0.6667, 0.4984], ["Si", 0.5, 0.1667, 0.4984], ["Si", 0.6667, 0.5, 0.4984], ["Si", 0.8333, 0.8333, 0.4984], ["Si", 0.6667, 1.0, 0.4984], ["Si", 0.8333, 0.3333, 0.4984], ["Si", 0.0, 0.6667, 0.4984], ["Si", 0.0, 0.1667, 0.4984], ["C", 0.1667, 0.6667, 0.4844], ["C", 0.3333, 0.0, 0.4844], ["C", 0.1667, 0.1667, 0.4844], ["C", 0.3333, 0.5, 0.4844], ["C", 0.5, 0.8333, 0.4844], ["C", 0.5, 0.3333, 0.4844], ["C", 0.6667, 0.6667, 0.4844], ["C", 0.8333, 0.0, 0.4844], ["C", 0.6667, 0.1667, 0.4844], ["C", 0.8333, 0.5, 0.4844], ["C", 0.0, 0.8333, 0.4844], ["C", 0.0, 0.3333, 0.4844], ["Si", 0.1667, 0.6667, 0.4423], ["Si", 0.3333, 0.0, 0.4423], ["Si", 0.1667, 0.1667, 0.4423], ["Si", 0.3333, 0.5, 0.4423], ["Si", 0.5, 0.8333, 0.4423], ["Si", 0.5, 0.3333, 0.4423], ["Si", 0.6667, 0.6667, 0.4423], ["Si", 0.8333, 0.0, 0.4423], ["Si", 0.6667, 0.1667, 0.4423], ["Si", 0.8333, 0.5, 0.4423], ["Si", 0.0, 0.8333, 0.4423], ["Si", 0.0, 0.3333, 0.4423], ["C", 1.0, 0.5, 0.4284], ["C", 0.1667, 0.8333, 0.4284], ["C", 0.0, 0.0, 0.4284], ["C", 0.1667, 0.3333, 0.4284], ["C", 0.3333, 0.6667, 0.4284], ["C", 0.3333, 0.1667, 0.4284], ["C", 0.5, 0.5, 0.4284], ["C", 0.6667, 0.8333, 0.4284], ["C", 0.5, 1.0, 0.4284], ["C", 0.6667, 0.3333, 0.4284], ["C", 0.8333, 0.6667, 0.4284], ["C", 0.8333, 0.1667, 0.4284], ["Si", 1.0, 0.5, 0.3862], ["Si", 0.1667, 0.8333, 0.3862], ["Si", 0.0, 0.0, 0.3862], ["Si", 0.1667, 0.3333, 0.3862], ["Si", 0.3333, 0.6667, 0.3862], ["Si", 0.3333, 0.1667, 0.3862], ["Si", 0.5, 0.5, 0.3862], ["Si", 0.6667, 0.8333, 0.3862], ["Si", 0.5, 1.0, 0.3862], ["Si", 0.6667, 0.3333, 0.3862], ["Si", 0.8333, 0.6667, 0.3862], ["Si", 0.8333, 0.1667, 0.3862], ["C", 0.1667, 0.6667, 0.3722], ["C", 0.3333, 0.0, 0.3722], ["C", 0.1667, 0.1667, 0.3722], ["C", 0.3333, 0.5, 0.3722], ["C", 0.5, 0.8333, 0.3722], ["C", 0.5, 0.3333, 0.3722], ["C", 0.6667, 0.6667, 0.3722], ["C", 0.8333, 0.0, 0.3722], ["C", 0.6667, 0.1667, 0.3722], ["C", 0.8333, 0.5, 0.3722], ["C", 0.0, 0.8333, 0.3722], ["C", 0.0, 0.3333, 0.3722], ["H", 0.1667, 0.6667, 0.3483], ["H", 0.3333, 0.0, 0.3483], ["H", 0.1667, 0.1667, 0.3483], ["H", 0.3333, 0.5, 0.3483], ["H", 0.5, 0.8333, 0.3483], ["H", 0.5, 0.3333, 0.3483], ["H", 0.6667, 0.6667, 0.3483], ["H", 0.8333, 0.0, 0.3483], ["H", 0.6667, 0.1667, 0.3483], ["H", 0.8333, 0.5, 0.3483], ["H", 0.0, 0.8333, 0.3483], ["H", 0.0, 0.3333, 0.3483], ["Si", 0.9963, 0.5012, 0.9996], ["Si", 0.1632, 0.8325, 0.9977], ["Si", 0.9985, 0.0027, 0.9993], ["Si", 0.1664, 0.3344, 0.9989], ["Si", 0.3317, 0.6668, 0.998], ["Si", 0.334, 0.1687, 0.9979], ["Si", 0.4994, 0.4993, 0.9982], ["Si", 0.6681, 0.8328, 0.9985], ["Si", 0.5006, 0.9986, 0.997], ["Si", 0.6664, 0.334, 0.9999], ["Si", 0.8302, 0.6663, 1.0], ["Si", 0.8338, 0.1673, 0.9996], ["C", 0.1624, 0.6658, 0.0136], ["C", 0.3314, 0.9972, 0.0124], ["C", 0.166, 0.1667, 0.0139], ["C", 0.3313, 0.4988, 0.0135], ["C", 0.4984, 0.831, 0.0132], ["C", 0.4966, 0.3313, 0.0142], ["C", 0.6635, 0.6648, 0.014], ["C", 0.8297, 0.9988, 0.0143], ["C", 0.6637, 0.1626, 0.0138], ["C", 0.831, 0.4999, 0.0146], ["C", 0.9972, 0.8321, 0.0137], ["C", 0.998, 0.3342, 0.0138], ["Si", 0.1667, 0.6672, 0.0555], ["Si", 0.3335, 0.9999, 0.0549], ["Si", 0.1676, 0.1675, 0.0555], ["Si", 0.3339, 0.5005, 0.0554], ["Si", 0.5004, 0.8337, 0.0552], ["Si", 0.4997, 0.3335, 0.0557], ["Si", 0.6664, 0.6669, 0.0557], ["Si", 0.833, 0.0001, 0.0558], ["Si", 0.6662, 0.166, 0.0556], ["Si", 0.8336, 0.5006, 0.0561], ["Si", 0.0004, 0.8337, 0.0556], ["Si", 0.0002, 0.3341, 0.0557], ["C", 0.1667, 0.5, 0.07], ["C", 0.3333, 0.8333, 0.07], ["C", 0.1667, 1.0, 0.07], ["C", 0.3333, 0.3333, 0.07], ["C", 0.5, 0.6667, 0.07], ["C", 0.5, 0.1667, 0.07], ["C", 0.6667, 0.5, 0.07], ["C", 0.8333, 0.8333, 0.07], ["C", 0.6667, 1.0, 0.07], ["C", 0.8333, 0.3333, 0.07], ["C", 0.0, 0.6667, 0.07], ["C", 0.0, 0.1667, 0.07], ["Si", 0.1667, 0.5, 0.1122], ["Si", 0.3333, 0.8333, 0.1122], ["Si", 0.1667, 1.0, 0.1122], ["Si", 0.3333, 0.3333, 0.1122], ["Si", 0.5, 0.6667, 0.1122], ["Si", 0.5, 0.1667, 0.1122], ["Si", 0.6667, 0.5, 0.1122], ["Si", 0.8333, 0.8333, 0.1122], ["Si", 0.6667, 1.0, 0.1122], ["Si", 0.8333, 0.3333, 0.1122], ["Si", 0.0, 0.6667, 0.1122], ["Si", 0.0, 0.1667, 0.1122], ["C", 0.1667, 0.6667, 0.1263], ["C", 0.3333, 0.0, 0.1263], ["C", 0.1667, 0.1667, 0.1263], ["C", 0.3333, 0.5, 0.1263], ["C", 0.5, 0.8333, 0.1263], ["C", 0.5, 0.3333, 0.1263], ["C", 0.6667, 0.6667, 0.1263], ["C", 0.8333, 0.0, 0.1263], ["C", 0.6667, 0.1667, 0.1263], ["C", 0.8333, 0.5, 0.1263], ["C", 0.0, 0.8333, 0.1263], ["C", 0.0, 0.3333, 0.1263], ["Si", 0.1667, 0.6667, 0.1683], ["Si", 0.3333, 0.0, 0.1683], ["Si", 0.1667, 0.1667, 0.1683], ["Si", 0.3333, 0.5, 0.1683], ["Si", 0.5, 0.8333, 0.1683], ["Si", 0.5, 0.3333, 0.1683], ["Si", 0.6667, 0.6667, 0.1683], ["Si", 0.8333, 0.0, 0.1683], ["Si", 0.6667, 0.1667, 0.1683], ["Si", 0.8333, 0.5, 0.1683], ["Si", 0.0, 0.8333, 0.1683], ["Si", 0.0, 0.3333, 0.1683], ["C", 1.0, 0.5, 0.1822], ["C", 0.1667, 0.8333, 0.1822], ["C", 0.0, 0.0, 0.1822], ["C", 0.1667, 0.3333, 0.1822], ["C", 0.3333, 0.6667, 0.1822], ["C", 0.3333, 0.1667, 0.1822], ["C", 0.5, 0.5, 0.1822], ["C", 0.6667, 0.8333, 0.1822], ["C", 0.5, 1.0, 0.1822], ["C", 0.6667, 0.3333, 0.1822], ["C", 0.8333, 0.6667, 0.1822], ["C", 0.8333, 0.1667, 0.1822], ["Si", 1.0, 0.5, 0.2244], ["Si", 0.1667, 0.8333, 0.2244], ["Si", 0.0, 0.0, 0.2244], ["Si", 0.1667, 0.3333, 0.2244], ["Si", 0.3333, 0.6667, 0.2244], ["Si", 0.3333, 0.1667, 0.2244], ["Si", 0.5, 0.5, 0.2244], ["Si", 0.6667, 0.8333, 0.2244], ["Si", 0.5, 1.0, 0.2244], ["Si", 0.6667, 0.3333, 0.2244], ["Si", 0.8333, 0.6667, 0.2244], ["Si", 0.8333, 0.1667, 0.2244], ["C", 0.1667, 0.6667, 0.2385], ["C", 0.3333, 0.0, 0.2385], ["C", 0.1667, 0.1667, 0.2385], ["C", 0.3333, 0.5, 0.2385], ["C", 0.5, 0.8333, 0.2385], ["C", 0.5, 0.3333, 0.2385], ["C", 0.6667, 0.6667, 0.2385], ["C", 0.8333, 0.0, 0.2385], ["C", 0.6667, 0.1667, 0.2385], ["C", 0.8333, 0.5, 0.2385], ["C", 0.0, 0.8333, 0.2385], ["C", 0.0, 0.3333, 0.2385], ["H", 0.1667, 0.6667, 0.2623], ["H", 0.3333, 0.0, 0.2623], ["H", 0.1667, 0.1667, 0.2623], ["H", 0.3333, 0.5, 0.2623], ["H", 0.5, 0.8333, 0.2623], ["H", 0.5, 0.3333, 0.2623], ["H", 0.6667, 0.6667, 0.2623], ["H", 0.8333, 0.0, 0.2623], ["H", 0.6667, 0.1667, 0.2623], ["H", 0.8333, 0.5, 0.2623], ["H", 0.0, 0.8333, 0.2623], ["H", 0.0, 0.3333, 0.2623], ["O", 0.0212, 0.4078, 0.7579], ["Sn", 0.5922, 0.9807, 0.7392], ["Ho", 0.5295, 0.2484, 0.9276], ["O", 0.3342, 0.1666, 0.9621], ["Ho", 0.5278, 0.4944, 0.7457], ["Ho", 0.3358, 0.0647, 0.8626], ["O", 0.9938, 0.0057, 0.9642], ["Ho", 0.224, 0.6261, 0.7454], ["O", 0.1499, 0.8244, 0.9612], ["O", 0.7697, 0.0044, 0.8804], ["O", 0.8586, 0.5703, 0.8525], ["Ho", 0.7043, 0.5708, 0.6787], ["O", 0.1057, 0.6517, 0.9081], ["O", 0.8386, 0.1682, 0.9633], ["O", 0.7863, 0.2005, 0.82], ["O", 0.838, 0.1616, 0.6496], ["O", 0.3434, 0.8454, 0.8592], ["O", 0.6741, 0.6849, 0.8785], ["O", 0.5956, 0.4882, 0.8253], ["O", 0.6662, 0.3471, 0.6491], ["Ho", 0.3567, 0.854, 0.8068], ["O", 0.1575, 0.3349, 0.9631], ["O", 0.0084, 0.652, 0.7344], ["Sn", 0.647, 0.4768, 0.8699], ["O", 0.8318, 0.3114, 0.7078], ["O", 0.4613, 0.3069, 0.7781], ["O", 0.6744, 0.9848, 0.696], ["Sn", 0.0031, 0.3366, 0.9373], ["O", 0.2788, 0.8473, 0.7615], ["Ho", 0.6851, 0.9998, 0.9286], ["O", 0.8529, 0.6786, 0.645], ["O", 0.3173, 0.6676, 0.9629], ["Ho", 0.1214, 0.0498, 0.8104], ["O", 0.4596, 0.3763, 0.8957], ["O", 0.8189, 0.6591, 0.9638], ["O", 0.9932, 0.4934, 0.6471], ["O", 0.5475, 0.8335, 0.8179], ["O", 0.3314, 0.4988, 0.7673], ["Ho", 0.7527, 0.9917, 0.8029], ["Sn", 0.8567, 0.4458, 0.7417], ["Sn", 0.8539, 0.9923, 0.6785], ["O", 0.3462, 0.0534, 0.8116], ["O", 0.7375, 0.4996, 0.9133], ["Sn", 0.938, 0.6324, 0.9317], ["O", 0.7477, 0.6774, 0.7654], ["O", 0.3396, 0.0248, 0.9105], ["O", 0.554, 0.0585, 0.7778], ["O", 0.1418, 0.6338, 0.8133], ["O", 0.6745, 0.8292, 0.9625], ["O", 0.5065, 0.7875, 0.912], ["Ho", 0.0172, 0.3612, 0.6795], ["O", 0.1716, 0.8386, 0.6467], ["O", 0.3233, 0.1686, 0.6494], ["Ho", 0.3235, 0.8126, 0.9284], ["O", 0.1055, 0.8949, 0.8506], ["O", 0.5186, 0.5746, 0.7005], ["Ho", 0.2159, 0.3309, 0.8766], ["O", 0.4441, 0.7788, 0.7276], ["Ho", 0.9374, 0.8161, 0.7397], ["Ho", 0.3526, 0.092, 0.7533], ["O", 0.679, 0.1803, 0.9109], ["Ho", 0.1001, 0.6858, 0.8585], ["Sn", 0.1732, 0.9821, 0.6751], ["Ho", 0.5059, 0.75, 0.8633], ["Ho", 0.0068, 0.3897, 0.8083], ["O", 0.8035, 0.4402, 0.7859], ["Ho", 0.9093, 0.8998, 0.8729], ["O", 0.5, 0.4964, 0.9626], ["O", 0.5082, 0.4979, 0.647], ["Ho", 0.4959, 0.7546, 0.6819], ["O", 0.0135, 0.159, 0.7006], ["O", 0.0299, 0.3578, 0.8583], ["O", 0.8838, 0.8955, 0.8206], ["O", 0.0051, 0.9989, 0.6476], ["O", 0.2677, 0.2253, 0.8418], ["O", 0.3306, 0.2771, 0.7243], ["O", 0.2069, 0.4637, 0.7076], ["Ho", 0.3298, 0.3743, 0.6818], ["O", 0.0958, 0.1041, 0.8932], ["Ho", 0.1332, 0.27, 0.7456], ["Ho", 0.601, 0.2532, 0.8069], ["O", 0.9831, 0.4976, 0.9625], ["Ho", 0.3643, 0.415, 0.8107], ["Ho", 0.1428, 0.0154, 0.9318], ["O", 0.5024, 0.9894, 0.9608], ["Ho", 0.805, 0.6394, 0.8087], ["O", 0.666, 0.3302, 0.965], ["O", 0.7689, 0.9925, 0.7562], ["O", 0.5035, 0.9957, 0.6486], ["O", 0.1071, 0.2492, 0.7964], ["O", 0.6833, 0.8382, 0.6484], ["O", 0.1134, 0.0206, 0.7612], ["Ho", 0.6388, 0.1714, 0.6798], ["O", 0.5952, 0.2594, 0.8571], ["O", 0.5031, 0.0894, 0.7188], ["O", 0.1652, 0.3334, 0.647], ["O", 0.3379, 0.6581, 0.6479], ["Ho", 0.7969, 0.2194, 0.8692], ["O", 0.9507, 0.81, 0.913], ["Ho", 0.6327, 0.6488, 0.9302], ["O", 0.6941, 0.4615, 0.7209], ["O", 0.8365, 0.8143, 0.6985], ["O", 0.3542, 0.5296, 0.8506]]}, "definitions": "The barrier for holes is the channel's valence edge less the insulator's, and that for electrons is the insulator's conduction edge less the channel's. By our own rule, the glass's valence edge passes over one filled level for every 20 anions, which in oxides usually puts it 0.2 to 0.7 eV under the highest, and with nitrogen can put it further. Its conduction edge passes over up to as many empty levels that are spread over fewer than ten atoms.", "notes_on_the_results": {"why_null": "Most of this design's stacks have no gap, so charge can cross their interfaces and pin the line-up. The mean barriers are left null, as are those of each stack with no gap."}, "run_times": ["r²SCAN and HSE06 on the channel's crystal in our DFT code (8 atoms): 8 s on 16 vCPUs (Intel Xeon).", "melt, quench and vibrations of the glass with PET-MAD, 6 runs (104 atoms): 1,401 to 1,928 s each on 4 vCPUs (AMD EPYC).", "r²SCAN relaxation of the glass in our DFT code, 6 runs (104 atoms): 164 to 677 s each on 16 vCPUs (AMD EPYC, Intel Xeon).", "levels of the glass in our DFT code, once with HSE06 and twice with dielectric-dependent PBE0, 6 runs (104 atoms): 376 to 603 s each on 16 vCPUs (Intel Xeon).", "melt and quench of the insulator on the channel with PET-MAD, 10 runs (271 atoms): 917 to 2,056 s each on 16 vCPUs (AMD EPYC).", "r²SCAN relaxation of the stack in our DFT code, 10 runs (367 atoms): 261 to 709 s each on 16 vCPUs (AMD EPYC, Intel Xeon)."]}